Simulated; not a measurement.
{"formula": "Mg2GaSbO6", "space_group": "R3", "property": "Pockels effect", "method": {"name": "r²SCAN perturbation theory for χ⁽²⁾, the Raman tensors, the Born charges and the vibrations at Γ, in a clamped cell at 0 K and at low optical frequency", "program": "The DFT code, with our own scripts for combining those by Veithen, Gonze and Ghosez's formula", "known_error": "In our tests on ten bulk crystals with gaps over 1.5 eV in r²SCAN, a main entry was typically 16% from the measured one and 0.6 to 1.3 times it, but three or four times off against films of AlN and GaN, and other entries were rougher."}, "notes": ["r is in Voigt's notation, with x along a and z along c. Symmetry gives the entries that aren't listed, and all change sign in the inverted crystal.", "Each largest value is over all polarisations of the light and directions of the field. The field's sense, which isn't given, is the one that makes r positive, and its parts' signs follow that.", "A field E changes the refractive index n by −n³rE/2.", "The values leave out spin–orbit coupling.", "The remaining notes are on the crystal's structure and ground state.", "The gap in r²SCAN is typically 20 to 30% too narrow, by our tests."], "values": {"largest_r_pm_per_V": 1.39, "largest_n3r_pm_per_V": 9.74, "largest_n3r_over_the_permittivity_along_the_field_pm_per_V": 0.74, "of_the_largest_r": {"light_polarised": "at θ = 86° from z and φ = 54° from x", "field": "at θ = 19° from z and φ = −147° from x", "electrons_part_pm_per_V": -0.01, "ions_part_pm_per_V": 1.4, "clamped_permittivity_along_the_field": 13.5, "vibrations_that_give_most": [{"frequency_cm-1": 313, "part_pm_per_V": 1.21, "kinetic_energy": "58% on Mg and 41% on O"}, {"frequency_cm-1": 263, "part_pm_per_V": 0.92, "kinetic_energy": "35% on Mg, 32% on O, 20% on Sb and 14% on Ga"}, {"frequency_cm-1": 463, "part_pm_per_V": -0.39, "kinetic_energy": "89% on O and 10% on Mg"}]}, "of_the_largest_n3r_over_the_permittivity": {"light_polarised": "at θ = 82° from z and φ = 55° from x", "field": "at θ = 37° from z and φ = −148° from x", "refractive_index": 1.914, "r_pm_per_V": 1.33, "electrons_part_pm_per_V": 0.11, "ions_part_pm_per_V": 1.22, "clamped_permittivity_along_the_field": 12.5, "vibrations_that_give_most": [{"frequency_cm-1": 313, "part_pm_per_V": 1.01, "kinetic_energy": "58% on Mg and 41% on O"}, {"frequency_cm-1": 263, "part_pm_per_V": 0.77, "kinetic_energy": "35% on Mg, 32% on O, 20% on Sb and 14% on Ga"}]}, "r_pm_per_V": {"r13": -1.32, "r33": 0.4, "r51": 0.34, "r11": -0.32, "r22": -0.25, "r41": 0.13}, "electrons_parts_pm_per_V": {"r13": 0.14, "r33": 0.87, "r51": 0.14, "r11": -0.18, "r22": -0.35, "r41": 0.0}, "ions_parts_pm_per_V": {"r13": -1.46, "r33": -0.47, "r51": 0.2, "r11": -0.14, "r22": 0.1, "r41": 0.13}, "refractive_indices_for_light_polarised": {"across c": 1.914, "along c": 1.918}}, "structure": {"cell": {"a": 5.124, "c": 13.675}, "sites": [["Mg", "3a", 0, 0, 0], ["Mg", "3a", 0, 0, 0.497], ["Ga", "3a", 0, 0, 0.2114], ["Sb", "3a", 0, 0, 0.7055], ["O", "9b", 0.0425, 0.6858, 0.2749], ["O", "9b", 0.0426, 0.3545, 0.7745]], "relaxed_in": "r²SCAN", "starting_structure": "a calculated one, made by putting other elements into a structure from the Materials Project or the Crystallography Open Database and relaxing it with the learned potential PET-OMat"}, "ground_state": {"method": "r²SCAN", "program": "dft", "energy_above_hull_meV_per_atom": 28, "magnetic_order": "none"}, "notes_on_the_results": {"notes": ["The electrons' response keeps r²SCAN's own gap, which is about 3.5 eV on its k-mesh, though a mesh can miss the band edges. The cell is clamped, as above its acoustic resonances, so the part that a piezoelectric strain adds is left out.", "The product n³r is largest for about the same light and field as r."]}, "run_times": {"this_property": ["r²SCAN DFPT Raman tensors and χ⁽²⁾ with their ground state (10 atoms, 3×3×3 k-mesh, 5×5×5 k-mesh for the density and further k-points of its own for the field's response): 31 s on 16 vCPUs (AMD EPYC).", "r²SCAN DFPT Γ-point phonons, permittivity and Born charges with their ground state (10 atoms, 98 k-points, further k-points of its own for the field's response): 32 s on 4 vCPUs (AMD EPYC 9R45).", "Together these used 10 vCPU-minutes."]}}